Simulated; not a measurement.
{"formula": "MnTi5S10", "space_group": "P-3m1", "property": "plasma frequency and Fermi velocity", "method": {"name": "r²SCAN+rVV10", "program": "The DFT code and BoltzTraP2 26.3.1", "known_error": "In our tests on 28 metals, its plasma frequencies missed the measured ones by 13% in the median and were mostly too high, most of all in the magnets Fe and FeSn, at 1.7 and 2.6 times the measured."}, "notes": ["BoltzTraP2 interpolated the bands from 286 irreducible k-points. The sums over the Fermi surface are at 300 K, without spin–orbit coupling. The plasma frequency is Drude's, unscreened. All electrons are taken to have one mean free path λ, which isn't calculated. Correlations that make electrons heavier are left out.", "These are the figures of the magnetic order that is given, and can change much with that order.", "The remaining notes are on the crystal's structure and ground state.", "Without a U, r²SCAN+rVV10 can turn an insulating sulfide or selenide with moments into a metal, as r²SCAN did GaV₄S₈ in our tests, though most such metals had no gap in HSE06 either.", "r²SCAN+rVV10 can give a metal moments that are too large, or that the real one lacks, and can choose the wrong order."], "caution": "The crystal's structure or ground state is in some doubt; see the notes after the results.", "values": {"plasma_frequency_eV": 1.29, "rms_fermi_velocity_1e5_m_per_s": 2.35, "resistivity_times_mean_free_path_1e-16_ohm_m2": 76.9, "lowest_plasma_frequency_eV": 0.35, "highest_plasma_frequency_eV": 1.56, "resistivity_times_mean_free_path_along_best_axis_1e-16_ohm_m2": 53.3, "resistivity_times_mean_free_path_along_worst_axis_1e-16_ohm_m2": 660, "spin_polarisation_of_current_percent": -65}, "structure": {"cell": {"a": 3.44, "c": 28.86}, "sites": [["Mn", "1a", 0, 0, 0], ["Ti", "1b", 0, 0, 0.5], ["Ti", "2c", 0, 0, 0.1065], ["Ti", "2c", 0, 0, 0.3022], ["S", "2d", "1/3", "2/3", 0.0526], ["S", "2d", "1/3", "2/3", 0.2537], ["S", "2d", "1/3", "2/3", 0.4517], ["S", "2d", "1/3", "2/3", 0.6496], ["S", "2d", "1/3", "2/3", 0.8473]], "relaxed_in": "r²SCAN+rVV10", "starting_structure": "a calculated one from the Materials Project"}, "ground_state": {"method": "r²SCAN+rVV10", "program": "dft", "energy_above_hull_meV_per_atom": 59, "magnetic_order": "ferrimagnetic", "kind_of_order_is_decided_in_this_method": false}, "notes_on_the_results": {"notes": ["The plasma frequency is 1.56 eV in the ab plane and 0.35 along c, with a root mean square of 1.29.", "The resistivity times λ is 53.3 × 10⁻¹⁶ Ω m² in the ab plane and 660 along c, with a harmonic mean of 76.9.", "The mean plasma frequency is 0.54 eV for the majority spin and 1.17 eV for the minority spin, which add in squares. In these sums the two spins have 0.05 and 0.16 states per eV and atom, with root-mean-square velocities of 2.02 and 2.45 × 10⁵ m/s. With one relaxation time, the current's spin polarisation is 65%, in favour of the minority spin.", "The remaining notes are on the crystal's structure and ground state.", "The magnetic order is undecided, since the lowest states are too close to rank with confidence."]}, "run_times": {"this_property": ["r²SCAN+rVV10 single point with band energies, 5 runs (16 atoms, 882 k-points, spin-polarised): from 41 s (bands at 48 k-points) to 82 s (bands at 320 k-points) on 16 vCPUs (AMD EPYC), summing to 5.1 min.", "BoltzTraP2, band interpolation and Boltzmann transport, 3 runs (16 atoms, 30 bands): from 5 s (48 irreducible k-points) to 7 s (286 irreducible k-points) on 4 vCPUs (AMD EPYC), summing to 18 s.", "Together these used 83 vCPU-minutes."]}}